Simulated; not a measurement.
{"formula": "BiSbO4", "space_group": "C2/c", "property": "point defect", "of": {"defect": "Sn on Bi's site"}, "method": {"name": "HSE06 supercell at one k-point, with the atoms held where r²SCAN left them after a search in PBEsol, and corrected for its size", "program": "VASP 6.6.1, with our DFT code for the band gap and the permittivities, and pydefect 0.10.1 for the correction", "known_error": "Twenty donors' levels were 0.13 eV from measured ones on average, but the eight deeper than 0.1 eV were 0.3 off and the worst 1.2."}, "notes": ["Charges from +1 to −1 were calculated, in a supercell of 60 atoms whose images lie 9.5 Å apart. There, at one mean-value k-point, away from Γ, VASP relaxed nine defect structures with PBEsol, and then, with r²SCAN, the best at each charge that the defect held. A relaxation stops, often at its first step in the second functional, once it is predicted to gain under 4 meV more in the first or 8 meV in the second, and that gain is counted. One that runs out of steps may have up to 50 meV left. The size correction (after Kumagai and Oba) uses a static permittivity of 15 to 25 by axis.", "Only the nearest neighbours are listed, so longer bonds may be left out.", "In such a compound of Bi, HSE06's gap may be too wide as well as too narrow, and the levels' depths err with it.", "The remaining notes are on the crystal's structure and ground state.", "With spin–orbit coupling a gap in r²SCAN is usually too narrow, so it needn't be nearer the real one than the gap without."], "values": {"host_band_gap_eV": 4.29, "stable_charges": [1, 0, -1], "transition_levels": [{"charges": "+1/0", "above_valence_band_eV": 1.53, "below_conduction_band_eV": 2.77}, {"charges": "0/-1", "above_valence_band_eV": 2.31, "below_conduction_band_eV": 1.99}]}, "structure": {"cell": {"a": 12.056, "b": 4.917, "c": 5.507, "beta": 104.96}, "sites": [["Bi", "4e", 0, 0.2379, 0.25], ["Sb", "4c", 0.25, 0.25, 0], ["O", "8f", 0.0963, 0.0921, 0.9614], ["O", "8f", 0.1879, 0.4599, 0.6828]], "relaxed_in": "r²SCAN", "starting_structure": "a measured one from the Crystallography Open Database"}, "ground_state": {"method": "r²SCAN", "program": "our DFT code", "energy_above_hull_meV_per_atom": 0, "magnetic_order": "none"}, "notes_on_the_results": {"notes": ["VASP then ran HSE06 on three of the defect's structures and on the perfect cell, with the atoms held. Those are the states that were stable in r²SCAN or might become so, and the hybrid hasn't tested any other charge. The valence-band top is the perfect cell's highest level, moved by r²SCAN's step from its k-point to the true top, and the gap of 4.3 eV is HSE06's by our DFT code. These values leave out spin–orbit coupling, which narrows the ground state's gap by 0.19 eV.", "As the Fermi level rises through the gap, the defect's charge goes from +1 to 0, then −1. (+1/0) lies 1.53 eV above the valence-band top and 2.77 eV below the conduction-band bottom. (0/−1) lies 2.31 eV above the valence-band top and 1.99 eV below the conduction-band bottom.", "Counting from the valence-band top, the study from r²SCAN's energies, in the same gap, has (+1/0) at 1.64 eV; (0/−1) at 2.39 eV.", "At a charge of −1, it has 4 O at 2.15 to 2.31 Å, where Bi had 4 O at 2.15 to 2.31 Å. At a charge of 0, with one unpaired electron and 53% of the atoms' spin on one Sn, it has 4 O at 2.04 to 2.21 Å, where Bi had 4 O at 2.15 to 2.31 Å. At a charge of +1, it has 4 O at 1.98 to 2.14 Å, where Bi had 4 O at 2.15 to 2.31 Å, and lies 0.3 Å off the site.", "The remaining notes are on the crystal's structure and ground state.", "Without spin–orbit coupling, a wide gap in r²SCAN of an oxide of Bi is typically within about 10% of the measured edge of absorption."]}, "run_times": {"this_property": ["Our DFT code, r²SCAN single point (12 atoms, 60 k-points): 7 s on 4 vCPUs (AMD EPYC).", "Our DFT code, HSE06 single point with band energies (12 atoms, 48 k-points, bands at 1 k-point): 37 s on 16 vCPUs (AMD EPYC).", "Our DFT code, r²SCAN single point with band energies (12 atoms, 120 k-points, bands at 4 k-points): 11 s on 4 vCPUs (AMD EPYC).", "Our DFT code, r²SCAN DFPT Γ-point phonons, permittivity and Born charges with their ground state (12 atoms, 60 k-points, further k-points of its own for the field's response): 15 s on 16 vCPUs (AMD EPYC).", "pydefect, finite-size charge corrections, 10 runs: 2 to 3 s each on 4 vCPUs (AMD EPYC), summing to 22 s.", "Its runs, timed or not, include those on the perfect crystal, and the semilocal search for the defect's structures."]}}